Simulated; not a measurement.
{"series": "TaF*, on the clean faces of conductors", "what_changes": "the face", "about": "These values are gathered from the members' own records, and the series may have further members that aren't given here. A pair of members is compared in the methods that have both. The methods disagree on it if two put it in opposite orders, each by more than any stated margin, and it's otherwise too close to tell if one is within that margin. Signs are counted likewise. A percentage is null where the mean size is within the margin. Agreement between methods doesn't show that they're right.", "quantities": [{"quantity": "the energy of Ta(solid) + HF(g) → TaF* + 0.5 H2(g), in eV", "methods_and_checks": ["Plane-wave PAW DFT. rev-vdW-DF2 made the structures and vibrations, from starts that learned potentials proposed, and r²SCAN+rVV10, optB88-vdW and RPBE are single points on those structures. optB88-vdW is close kin to rev-vdW-DF2, so their agreement shows little, and RPBE has no dispersion, so it binds large fragments too weakly. A star marks what is adsorbed. Each fragment is alone in its cell on a clean face, where a film that grows is crowded and rough. Energies are electronic, with no zero-point energy unless they say so. Against 9 binding energies of H, O and small molecules on Ru, Rh and Ir, derived from measurements, the mean absolute error was 0.33 eV (29% of the mean size) in rev-vdW-DF2, 0.49 (43%) in r²SCAN+rVV10, 0.33 (29%) in optB88-vdW and 0.29 (25%) in RPBE. In rev-vdW-DF2, all of them were too strong. RPBE's error is mostly that of NH₃ and two alkanes, which it binds too weakly or not at all. In rev-vdW-DF2, 7 differences between them of over 0.2 eV (0.61 on average) were 25% off, and 100% had the right sign. So rev-vdW-DF2 missed our pass mark (0.2 eV and 25%, with differences under 50% off and 85% right in sign). Trends between faces are barely tested. No measured case had a halogen, a precursor or a large ligand, or was on Mo or a compound. In all 26 whole reactions that were checked against tabulated enthalpies (of metal halides, carbonyls and RuO₄), all four methods put the way from the gaseous precursor to the film too far uphill, by a mean 1.6 to 1.9 eV a molecule (47% to 57% of the mean size). Their spread doesn't show this error, and how it's shared among the steps is unknown."], "members": [{"member": "Al₃Ta(110)", "rev-vdW-DF2": -0.13, "r²SCAN+rVV10": -0.22, "optB88-vdW": -0.27, "RPBE": -0.24}, {"member": "TaSi₂(10-12)", "rev-vdW-DF2": -1.62, "r²SCAN+rVV10": -1.83, "optB88-vdW": -1.65, "RPBE": -1.65}, {"member": "ε-TaN(10-11)", "rev-vdW-DF2": -1.42, "r²SCAN+rVV10": -1.48, "optB88-vdW": -1.55, "RPBE": -1.19}], "agreement": {"margin": 0.05, "all methods but RPBE": {"on_each_member's_sign": {"agree": 3, "disagree": 0}, "on_each_pair's_order": {"agree": 3, "disagree": 0}}, "all methods": {"on_each_member's_sign": {"agree": 3, "disagree": 0}, "on_each_pair's_order": {"agree": 3, "disagree": 0}}, "r²SCAN+rVV10 against rev-vdW-DF2": {"on_each_member's_sign": {"agree": 3, "disagree": 0}, "on_each_pair's_order": {"agree": 3, "disagree": 0}, "mean_difference": -0.12, "mean_absolute_difference_as_percent_of_the_mean_size": 11.4, "mean_absolute_difference_in_changes_between_members_as_percent_of_their_mean_size": 10.1}, "optB88-vdW against rev-vdW-DF2": {"on_each_member's_sign": {"agree": 3, "disagree": 0}, "on_each_pair's_order": {"agree": 3, "disagree": 0}, "mean_difference": -0.1, "mean_absolute_difference_as_percent_of_the_mean_size": 9.5, "mean_absolute_difference_in_changes_between_members_as_percent_of_their_mean_size": 7.4}, "RPBE against rev-vdW-DF2": {"on_each_member's_sign": {"agree": 3, "disagree": 0}, "on_each_pair's_order": {"agree": 3, "disagree": 0}, "mean_difference": 0.03, "mean_absolute_difference_as_percent_of_the_mean_size": 11.7, "mean_absolute_difference_in_changes_between_members_as_percent_of_their_mean_size": 22.8}}}]}